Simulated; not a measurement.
{"series": "One layer on HfSe₂, parallel, on a common lattice", "what_changes": "the upper layer", "about": "These values are gathered from the members' own records, and the series may have further members that aren't given here. A pair of members is compared in the methods that have both. The methods disagree on it if two put it in opposite orders, each by more than any stated margin, and it's otherwise too close to tell if one is within that margin. Signs are counted likewise. A percentage is null where the mean size is within the margin. Agreement between methods doesn't show that they're right.", "quantities": [{"quantity": "the size of the change in the potential's step between the two hollow stackings, in mV", "methods_and_checks": ["Plane-wave PAW DFT in VASP, for free-standing layers with static nuclei, each in its method's own structure. Any values in HSE06 or the RPA are instead single points on the r²SCAN+rVV10 structures. Each layer's type of structure is assumed, and it may never have been made in that form. r²SCAN+rVV10's steps are 10% off measured ones in bilayers and 20% in thicker stacks, for BN and dichalcogenides. It puts MoS₂'s above those of WS₂, MoSe₂ and WSe₂, where the one study of all four puts it lowest. Barriers, binding energies and gaps weren't checked against measurements, and the one wall's width that was is 51% too large. "], "members": [{"member": "CdCl₂", "r²SCAN+rVV10": 37.9, "LDA": 60.0, "HSE06-D3(BJ)": 32.9}, {"member": "CdI₂-type ZnBr₂", "note": "Its own record lists a doubt.", "r²SCAN+rVV10": 42.0, "LDA": 72.8, "HSE06-D3(BJ)": 34.1}, {"member": "GaSe-type AlSe", "r²SCAN+rVV10": 59.9, "LDA": 98.0, "HSE06-D3(BJ)": 48.2}, {"member": "GaSe-type GaInS₂ (S–Ga–In–S from the bottom)", "r²SCAN+rVV10": 33.4, "LDA": 37.3, "HSE06-D3(BJ)": 27.9}, {"member": "GaSe-type GaInS₂ (S–In–Ga–S from the bottom)", "r²SCAN+rVV10": 41.0, "LDA": 54.1, "HSE06-D3(BJ)": 33.6}, {"member": "HfSSe (Se–Hf–S from the bottom)", "note": "In LDA and rev-vdW-DF2 with spin–orbit coupling a gap is under 0.15 eV, or closed. So small a gap is rough, since the k-mesh and the smearing can move it by a few hundredths of an eV or more. Its own record lists a doubt.", "r²SCAN+rVV10": 0.5, "LDA": 2.6, "HSE06-D3(BJ)": 0.8}, {"member": "HfSSe (S–Hf–Se from the bottom)", "note": "In LDA and rev-vdW-DF2 with spin–orbit coupling a gap is under 0.15 eV, or closed. So small a gap is rough, since the k-mesh and the smearing can move it by a few hundredths of an eV or more. Its own record lists a doubt.", "r²SCAN+rVV10": 48.9, "LDA": 76.5, "HSE06-D3(BJ)": 46.0}, {"member": "MgBr₂", "r²SCAN+rVV10": 42.7, "LDA": 76.8, "HSE06-D3(BJ)": 35.5}, {"member": "PtSe₂", "r²SCAN+rVV10": 33.9, "LDA": 72.1, "HSE06-D3(BJ)": 42.8}, {"member": "SnSSe (Se–Sn–S from the bottom)", "r²SCAN+rVV10": 59.7, "LDA": 93.5, "HSE06-D3(BJ)": 50.0}, {"member": "SnSSe (S–Sn–Se from the bottom)", "note": "In rev-vdW-DF2 with spin–orbit coupling and LDA a gap is under 0.15 eV, or closed. So small a gap is rough, since the k-mesh and the smearing can move it by a few hundredths of an eV or more. Its own record lists a doubt.", "r²SCAN+rVV10": 17.2, "LDA": 7.9, "HSE06-D3(BJ)": 15.1}, {"member": "SnSe₂", "r²SCAN+rVV10": 42.6, "LDA": 60.9, "HSE06-D3(BJ)": 35.6}, {"member": "ZrSSe (Se–Zr–S from the bottom)", "note": "In rev-vdW-DF2 with spin–orbit coupling and LDA a gap is under 0.15 eV, or closed. So small a gap is rough, since the k-mesh and the smearing can move it by a few hundredths of an eV or more. Its own record lists a doubt.", "r²SCAN+rVV10": 19.8, "LDA": 32.7, "HSE06-D3(BJ)": 17.5}, {"member": "ZrSSe (S–Zr–Se from the bottom)", "note": "In rev-vdW-DF2 with spin–orbit coupling and LDA a gap is under 0.15 eV, or closed. So small a gap is rough, since the k-mesh and the smearing can move it by a few hundredths of an eV or more. Its own record lists a doubt.", "r²SCAN+rVV10": 39.7, "LDA": 57.4, "HSE06-D3(BJ)": 39.7}], "agreement": {"margin": 1.0, "all methods": {"on_each_member's_sign": {"agree": 12, "disagree": 0, "too_close_to_tell": 2}, "on_each_pair's_order": {"agree": 69, "disagree": 15, "too_close_to_tell": 7}}, "LDA against r²SCAN+rVV10": {"on_each_member's_sign": {"agree": 13, "disagree": 0, "too_close_to_tell": 1}, "on_each_pair's_order": {"agree": 75, "disagree": 7, "too_close_to_tell": 9}, "mean_difference": 20.2, "mean_absolute_difference_as_percent_of_the_mean_size": 58.2, "mean_absolute_difference_in_changes_between_members_as_percent_of_their_mean_size": 95.7}, "HSE06-D3(BJ) against r²SCAN+rVV10": {"on_each_member's_sign": {"agree": 13, "disagree": 0, "too_close_to_tell": 1}, "on_each_pair's_order": {"agree": 74, "disagree": 10, "too_close_to_tell": 7}, "mean_difference": -4.25, "mean_absolute_difference_as_percent_of_the_mean_size": 15.0, "mean_absolute_difference_in_changes_between_members_as_percent_of_their_mean_size": 32.2}}}, {"quantity": "the barrier to sliding out of the lower hollow, in meV per cell"}, {"quantity": "the binding energy, in meV/Å²"}, {"quantity": "the spacing in the lower hollow, in Å", "methods_and_checks": ["Plane-wave PAW DFT in VASP, for free-standing layers with static nuclei, each in its method's own structure. Any values in HSE06 or the RPA are instead single points on the r²SCAN+rVV10 structures. Each layer's type of structure is assumed, and it may never have been made in that form. r²SCAN+rVV10's steps are 10% off measured ones in bilayers and 20% in thicker stacks, for BN and dichalcogenides. It puts MoS₂'s above those of WS₂, MoSe₂ and WSe₂, where the one study of all four puts it lowest. Barriers, binding energies and gaps weren't checked against measurements, and the one wall's width that was is 51% too large. "], "members": [{"member": "CdCl₂", "r²SCAN+rVV10": 3.093, "LDA": 2.906}, {"member": "CdI₂-type ZnBr₂", "note": "Its own record lists a doubt.", "r²SCAN+rVV10": 3.217, "LDA": 3.012}, {"member": "GaSe-type AlSe", "r²SCAN+rVV10": 3.23, "LDA": 2.976}, {"member": "GaSe-type GaInS₂ (S–Ga–In–S from the bottom)", "r²SCAN+rVV10": 3.094, "LDA": 2.845}, {"member": "GaSe-type GaInS₂ (S–In–Ga–S from the bottom)", "r²SCAN+rVV10": 3.081, "LDA": 2.829}, {"member": "HfSSe (Se–Hf–S from the bottom)", "note": "In LDA and rev-vdW-DF2 with spin–orbit coupling a gap is under 0.15 eV, or closed. So small a gap is rough, since the k-mesh and the smearing can move it by a few hundredths of an eV or more. Its own record lists a doubt.", "r²SCAN+rVV10": 3.122, "LDA": 2.852}, {"member": "HfSSe (S–Hf–Se from the bottom)", "note": "In LDA and rev-vdW-DF2 with spin–orbit coupling a gap is under 0.15 eV, or closed. So small a gap is rough, since the k-mesh and the smearing can move it by a few hundredths of an eV or more. Its own record lists a doubt.", "r²SCAN+rVV10": 3.08, "LDA": 2.84}, {"member": "HfSe₂", "note": "In LDA a gap is under 0.15 eV, or closed. So small a gap is rough, since the k-mesh and the smearing can move it by a few hundredths of an eV or more. Its own record lists a doubt.", "r²SCAN+rVV10": 3.119, "LDA": 2.855}, {"member": "MgBr₂", "r²SCAN+rVV10": 3.244, "LDA": 3.044}, {"member": "PtSe₂", "r²SCAN+rVV10": 3.037, "LDA": 2.724}, {"member": "SnSSe (Se–Sn–S from the bottom)", "r²SCAN+rVV10": 3.149, "LDA": 2.876}, {"member": "SnSSe (S–Sn–Se from the bottom)", "note": "In rev-vdW-DF2 with spin–orbit coupling and LDA a gap is under 0.15 eV, or closed. So small a gap is rough, since the k-mesh and the smearing can move it by a few hundredths of an eV or more. Its own record lists a doubt.", "r²SCAN+rVV10": 3.041, "LDA": 2.757}, {"member": "SnSe₂", "r²SCAN+rVV10": 3.134, "LDA": 2.86}, {"member": "ZrSSe (Se–Zr–S from the bottom)", "note": "In rev-vdW-DF2 with spin–orbit coupling and LDA a gap is under 0.15 eV, or closed. So small a gap is rough, since the k-mesh and the smearing can move it by a few hundredths of an eV or more. Its own record lists a doubt.", "r²SCAN+rVV10": 3.102, "LDA": 2.823}, {"member": "ZrSSe (S–Zr–Se from the bottom)", "note": "In rev-vdW-DF2 with spin–orbit coupling and LDA a gap is under 0.15 eV, or closed. So small a gap is rough, since the k-mesh and the smearing can move it by a few hundredths of an eV or more. Its own record lists a doubt.", "r²SCAN+rVV10": 3.059, "LDA": 2.817}], "agreement": {"margin": 0.005, "all methods": {"on_each_member's_sign": {"agree": 15, "disagree": 0}, "on_each_pair's_order": {"agree": 89, "disagree": 9, "too_close_to_tell": 7}}, "LDA against r²SCAN+rVV10": {"on_each_member's_sign": {"agree": 15, "disagree": 0}, "on_each_pair's_order": {"agree": 90, "disagree": 9, "too_close_to_tell": 6}, "mean_difference": -0.252, "mean_absolute_difference_as_percent_of_the_mean_size": 8.1, "mean_absolute_difference_in_changes_between_members_as_percent_of_their_mean_size": 52.4}}}, {"quantity": "the gap in the hollow that is lower in r²SCAN+rVV10, in eV", "methods_and_checks": ["Plane-wave PAW DFT in VASP, for free-standing layers with static nuclei, each in its method's own structure. Any values in HSE06 or the RPA are instead single points on the r²SCAN+rVV10 structures. Each layer's type of structure is assumed, and it may never have been made in that form. r²SCAN+rVV10's steps are 10% off measured ones in bilayers and 20% in thicker stacks, for BN and dichalcogenides. It puts MoS₂'s above those of WS₂, MoSe₂ and WSe₂, where the one study of all four puts it lowest. Barriers, binding energies and gaps weren't checked against measurements, and the one wall's width that was is 51% too large. "], "members": [{"member": "CdCl₂", "r²SCAN+rVV10": 1.005, "LDA": 0.374, "HSE06": 1.361}, {"member": "CdI₂-type ZnBr₂", "note": "Its own record lists a doubt.", "r²SCAN+rVV10": 0.898, "LDA": 0.25, "HSE06": 1.246}, {"member": "GaSe-type AlSe", "r²SCAN+rVV10": 0.919, "LDA": 0.326, "HSE06": 1.266}, {"member": "GaSe-type GaInS₂ (S–Ga–In–S from the bottom)", "r²SCAN+rVV10": 0.851, "LDA": 0.247, "HSE06": 1.197}, {"member": "GaSe-type GaInS₂ (S–In–Ga–S from the bottom)", "r²SCAN+rVV10": 0.855, "LDA": 0.251, "HSE06": 1.2}, {"member": "HfSSe (Se–Hf–S from the bottom)", "note": "In LDA and rev-vdW-DF2 with spin–orbit coupling a gap is under 0.15 eV, or closed. So small a gap is rough, since the k-mesh and the smearing can move it by a few hundredths of an eV or more. Its own record lists a doubt.", "r²SCAN+rVV10": 0.786, "LDA": 0.144, "HSE06": 1.141}, {"member": "HfSSe (S–Hf–Se from the bottom)", "note": "In LDA and rev-vdW-DF2 with spin–orbit coupling a gap is under 0.15 eV, or closed. So small a gap is rough, since the k-mesh and the smearing can move it by a few hundredths of an eV or more. Its own record lists a doubt.", "r²SCAN+rVV10": 0.797, "LDA": 0.141, "HSE06": 1.147}, {"member": "HfSe₂", "note": "In LDA a gap is under 0.15 eV, or closed. So small a gap is rough, since the k-mesh and the smearing can move it by a few hundredths of an eV or more. Its own record lists a doubt.", "r²SCAN+rVV10": 0.865, "LDA": 0.194, "HSE06": 1.217}, {"member": "MgBr₂", "r²SCAN+rVV10": 1.025, "LDA": 0.397, "HSE06": 1.381}, {"member": "PtSe₂", "r²SCAN+rVV10": 0.78, "LDA": 0.224, "HSE06": 1.125}, {"member": "SnSSe (Se–Sn–S from the bottom)", "r²SCAN+rVV10": 0.753, "LDA": 0.2, "HSE06": 1.123}, {"member": "SnSSe (S–Sn–Se from the bottom)", "note": "In rev-vdW-DF2 with spin–orbit coupling and LDA a gap is under 0.15 eV, or closed. So small a gap is rough, since the k-mesh and the smearing can move it by a few hundredths of an eV or more. Its own record lists a doubt.", "r²SCAN+rVV10": 0.567, "LDA": 0.12, "HSE06": 0.925}, {"member": "SnSe₂", "r²SCAN+rVV10": 0.809, "LDA": 0.296, "HSE06": 1.168}, {"member": "ZrSSe (Se–Zr–S from the bottom)", "note": "In rev-vdW-DF2 with spin–orbit coupling and LDA a gap is under 0.15 eV, or closed. So small a gap is rough, since the k-mesh and the smearing can move it by a few hundredths of an eV or more. Its own record lists a doubt.", "r²SCAN+rVV10": 0.719, "LDA": 0.141, "HSE06": 1.087}, {"member": "ZrSSe (S–Zr–Se from the bottom)", "note": "In rev-vdW-DF2 with spin–orbit coupling and LDA a gap is under 0.15 eV, or closed. So small a gap is rough, since the k-mesh and the smearing can move it by a few hundredths of an eV or more. Its own record lists a doubt.", "r²SCAN+rVV10": 0.751, "LDA": 0.143, "HSE06": 1.114}]}]}